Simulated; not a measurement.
{"formula": "Mg5CuZn", "space_group": "P4/mmm", "property": "orbital make-up of the electronic states", "method": {"name": "r²SCAN, with Löwdin's projections of the states", "program": "our DFT code", "known_error": "In our tests on 61 crystals, our DFT code and VASP agreed within 0.05 eV on a centre and 1 point on a share nine times in ten, but another choice of orbitals often changes a share by 10 to 60% of itself, and typically moves a centre by 0.1 eV, or by 0.3 for an early metal's d and 0.7 for a metal's p."}, "notes": ["Our DFT code projects the states on free atoms' orbitals, made orthogonal by Löwdin's method, and our own script averages over energy, so counts and shares are approximate.", "A shell's centre is the mean energy of the middle 80% of its filled states, over all its element's atoms, and its marks are the means around their 10% and 90% points. Its count includes its share of the bonds, so a formally empty shell has one too.", "In our tests against measurement (in arXiv:1505.05245 and arXiv:2007.11150), r²SCAN put the d states of Zn and Cd 1.6 to 3.2 eV too high.", "Energies are from the Fermi level, and states are counted down to −12 eV, or −17 for Zn 3d. A shell may have gaps between its marks, so its centre is a mean and needn't be a level. Weight in a distant band can pull a mark far out, and the centre too.", "Densities of states are of both spins, and are converged to about 5%, except beside narrow peaks and in dips. Those at the Fermi level are averaged over about 0.1 eV, so beside a steep edge they take in its tail."], "caution": "Some of these results are doubtful; see the notes after them.", "values": {"filled_shells": {"Cu 3d": {"electrons_per_atom": 9.9, "centre_eV": -3.3, "lower_mark_eV": -3.6, "upper_mark_eV": -3.0}, "Zn 3d": {"electrons_per_atom": 10.0, "centre_eV": -7.33, "lower_mark_eV": -7.4, "upper_mark_eV": -7.3}}, "states_at_the_fermi_level_per_eV_per_atom": 0.35, "mean_states_per_eV_per_atom_in_ranges_from_the_fermi_level": {"−1.5 to 0 eV": 0.38, "−0.3 to 0 eV": 0.36, "0 to 0.3 eV": 0.32, "0 to 1.5 eV": 0.3}, "shares_at_the_fermi_level_percent": {"Cu 3d": 2, "the rest": 98}, "states_at_the_fermi_level_per_eV_per_atom_of_its_element": {"Cu 3d": 0.04, "Zn 3d": 0.003}}, "structure": {"cell": {"a": 4.494, "c": 6.821}, "sites": [["Mg", "1a", 0, 0, 0], ["Mg", "4i", 0, 0.5, 0.2844], ["Cu", "1b", 0, 0, 0.5], ["Zn", "1c", 0.5, 0.5, 0]], "relaxed_in": "r²SCAN", "starting_structure": "a calculated one from the Alexandria database"}, "ground_state": {"method": "r²SCAN", "program": "our DFT code", "energy_above_hull_meV_per_atom": 85, "magnetic_order": "none"}, "notes_on_the_results": {"notes": ["Within 1.5 eV of the Fermi level the density of states, per eV and atom and averaged over about 0.1 eV, is highest (0.43) at −0.75 eV. Within 1.5 eV of the Fermi level it is lowest (0.28) at +1.05 eV.", "The rest of the states lies in shells that aren't named, such as most elements' outer s, or in no orbital, as between the atoms. At the Fermi level it is so large that the named shells are a poor description. Most metals' empty p shells aren't projected on, so their neighbours' counts and shares take in part of that weight."]}, "run_times": {"this_property": ["Our DFT code, r²SCAN single point with density of states (7 atoms, 320 k-points, 2,250-point k-mesh for the density of states): 39 s on 4 vCPUs (AMD EPYC)."]}}